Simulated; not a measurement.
{"material": "amorphous As₃₉S₄₀Se₂₁", "nominal_atomic_percent": {"As": 39.0, "S": 40.0, "Se": 21.0}, "how_its_cells_were_made": "A learned potential (a NEP) cooled 6 melts of about 100 atoms (starting temperature 1200 K) at 0.7 K/ps, under 0.3 GPa, and another, PET-MAD, annealed them. VASP, in r²SCAN+rVV10 without spin, then relaxed each glass's atoms and volume at 0 K. The melts were cooled under a load, which was chosen to bring six trial glasses near their measured densities. So fast a quench leaves more disorder than a real glass has, and the composition may really crystallise or unmix.", "cell": "Number 5 of 6. One cell's values scatter about the glass's.", "atoms_in_the_cell": {"As": 38, "S": 39, "Se": 21}, "structure": {"method": "A learned potential's quench, last relaxed in r²SCAN+rVV10 by our DFT code.", "cubic_cell_side_angstrom": 13.948, "positions_angstrom": {"As": [[1.7, 9.57, 1.74], [7.65, 13.28, 11.86], [7.89, 2.05, 3.19], [8.19, 1.55, 6.79], [9.33, 8.05, 3.45], [5.97, 6.73, 12.84], [7.53, 13.33, 1.19], [4.84, 3.27, 9.88], [4.85, 9.27, 2.63], [12.0, 13.04, 9.84], [7.18, 9.4, 8.64], [12.72, 11.28, 12.86], [3.55, 12.75, 2.41], [9.33, 12.34, 8.06], [1.92, 12.8, 12.95], [13.44, 13.78, 3.9], [10.42, 4.35, 10.03], [13.9, 5.37, 13.63], [1.83, 5.78, 2.72], [12.25, 7.35, 11.18], [0.9, 0.65, 6.83], [0.93, 6.81, 7.27], [4.14, 3.68, 2.14], [0.76, 1.77, 0.27], [5.28, 3.2, 5.25], [2.16, 1.18, 10.37], [9.22, 1.1, 9.99], [4.31, 10.78, 8.33], [11.85, 4.12, 6.22], [8.73, 7.91, 0.97], [3.8, 6.46, 8.8], [6.18, 3.31, 13.29], [8.29, 5.09, 6.87], [2.93, 12.03, 5.57], [12.84, 6.5, 4.14], [6.88, 9.96, 12.53], [9.95, 4.77, 3.27], [10.56, 11.5, 2.55]], "S": [[0.89, 12.37, 6.62], [6.18, 11.26, 9.54], [12.56, 11.01, 10.59], [6.11, 1.21, 5.74], [9.12, 10.16, 7.65], [1.88, 3.5, 2.39], [7.25, 1.16, 8.81], [6.77, 4.91, 11.77], [3.15, 13.92, 4.32], [2.79, 8.71, 3.57], [0.76, 3.44, 12.68], [6.87, 3.98, 3.77], [11.64, 12.22, 7.82], [12.21, 6.83, 8.92], [3.55, 1.76, 8.71], [5.51, 9.31, 7.07], [12.7, 2.29, 1.2], [4.26, 4.36, 13.92], [1.52, 11.71, 2.52], [8.06, 7.33, 6.38], [10.57, 1.67, 8.39], [0.33, 6.51, 11.7], [7.36, 7.46, 4.46], [0.97, 10.71, 12.94], [13.6, 5.38, 8.57], [11.21, 6.26, 5.72], [0.1, 0.17, 12.64], [7.68, 7.92, 11.9], [4.05, 5.76, 3.09], [6.28, 1.16, 1.83], [11.83, 5.65, 2.28], [1.8, 6.45, 0.54], [8.89, 0.28, 13.5], [10.7, 3.07, 4.54], [12.89, 1.11, 5.77], [5.11, 11.42, 3.41], [2.77, 5.56, 6.95], [9.32, 2.92, 11.38], [4.42, 12.69, 7.12]], "Se": [[2.0, 8.06, 9.05], [7.52, 9.98, 0.95], [3.11, 4.86, 10.52], [8.99, 10.38, 3.99], [11.79, 9.16, 13.61], [8.8, 11.11, 11.63], [8.67, 13.25, 5.96], [2.72, 12.79, 10.65], [12.16, 9.78, 1.93], [13.93, 4.51, 5.01], [11.93, 0.45, 2.11], [6.87, 6.43, 1.18], [8.6, 5.79, 9.12], [9.24, 3.25, 1.52], [5.09, 1.76, 11.76], [5.87, 12.7, 13.51], [12.0, 11.9, 4.44], [5.9, 4.66, 7.05], [10.7, 5.69, 12.04], [13.93, 0.96, 9.09], [3.78, 9.71, 0.51]]}}, "density": {"method": "The volume that VASP's r²SCAN+rVV10 gave after the learned potential's quench.", "known_error": "It was about 4% under the measured density in 32 chalcogenide glasses and films.", "g_per_cm3": 3.52}, "thermal_conductivity": {"method": "Calculated by the harmonic theory of Allen and Feldman, in r²SCAN+rVV10 without spin, by our plane-wave PAW DFT code. That relaxed the cell's atoms again at its volume, to 0.003 eV/Å, and found its force constants by perturbation theory, at 300 eV and Γ. They were interpolated to 4×4×4 wavevectors, with the long-ranged forces of the Born charges. A mode's diffusivity sums its couplings to the others by the heat flux, and we gave that sum's delta function a Gaussian's standard deviation of 0.51 meV, which is four spacings of the lower half of the modes. The modes have Bose–Einstein statistics, and the structure is frozen at every temperature. Anharmonicity, the long free paths of sound waves, any electrons' heat and a film's interfaces are left out.", "known_error": "It usually reads low, and it failed its check on changes. For about 35 chalcogenide glasses and films at room temperature, it gave a median of about 0.75 of the measured value, and 0.6 to 1.15 for eight in ten. Most bulk selenides read about 0.7, as did Ge₂Sb₂Te₅, the best-measured film, while one laboratory's films and two Te-rich glasses mostly read high. It followed the changes among bulk Ge–Ga–Se glasses, but among like tellurides it did worse than assuming none. Other temperatures are unchecked, and many such glasses soften or crystallise below 600 K.", "at_300_k_w_per_m_k": 0.153, "along_x_y_and_z_at_300_k_w_per_m_k": [0.135, 0.146, 0.178], "by_temperature_w_per_m_k": {"100 K": 0.132, "150 K": 0.143, "200 K": 0.148, "250 K": 0.151, "300 K": 0.153, "400 K": 0.155, "500 K": 0.156, "600 K": 0.156}}, "dielectric_response": {"method": "Perturbation theory in r²SCAN+rVV10 by our DFT code, on one shifted k-point, with the ions' part from the harmonic modes at Γ. One soft mode can dominate that part in a cell.", "known_error": "These weren't checked against measurements, and defect levels in a quenched cell's gap can inflate them. In 99 chalcogenide cells the electronic constant was a median 6% above that of a method in VASP, and the static one 9%.", "electronic_dielectric_constant": 7.01, "static_dielectric_constant": 10.5, "mean_born_charges_e": {"As": 1.92, "S": -1.3, "Se": -1.06}}, "run_times": ["r²SCAN+rVV10 relaxation, perturbation theory with a field and Allen–Feldman sums in our DFT code (98 atoms): 717 s on 16 vCPUs (AMD EPYC)."]}